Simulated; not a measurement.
{"formula": "AmNi2GeP", "space_group": "I4mm", "property": "magnetic ground state among collinear orders", "method": {"name": "r²SCAN", "program": "dft", "known_error": "On compounds of Ce, Yb and the actinides in our tests, it told rightly whether a magnet has a net moment or is an antiferromagnet in 29 of 41, and gave moments to 30 of 43 that have no magnetic order."}, "notes": ["The moments are spins alone, and a site's is that within a sphere whose radius is about 0.4 of its atom's shortest bond.", "The values with spin–orbit coupling rest on a further run, with no atom moved and the spins started along c. All the others leave it out.", "Nearly all the compounds of Am from which the hull is built are copies of like elements' compounds, so a missing competing phase is likelier than usual.", "A partly filled 5f shell has several states in r²SCAN, and a calculation can end in one that is up to 0.1 eV per atom above the lowest, with another gap and another ranking of the magnetic orders. In our tests, r²SCAN's volumes for metals with moments on americium ran from 4 to 15% too large. In our tests against measurement, r²SCAN bound trivalent americium too weakly, by about 0.8 eV for each Am atom, and tetravalent by 0.4. So it can make americium divalent where it really isn't.", "The moments on americium are the spins alone, without the orbital moment. In trivalent americium, the usual kind, the orbital moment cancels the spin, so americium may really have no moment.", "The fillings of the 5f orbitals in these states weren't compared, so some of the difference between them may not be a coupling of the spins.", "DFT can miss strong correlation in the 5f bands of americium, so the real states at the Fermi level may be quite different.", "r²SCAN can give a metal moments that are too large, or that the real one lacks, and can choose the wrong order."], "caution": "Some of these results are doubtful; see the notes after them.", "structure": {"cell": {"a": 3.992, "c": 9.725}, "sites": [["Am", "2a", 0, 0, 0], ["Ni", "4b", 0, 0.5, 0.2403], ["Ge", "2a", 0, 0, 0.37], ["P", "2a", 0, 0, 0.6301]], "relaxed_in": "r²SCAN", "starting_structure": "a calculated one, made by putting other elements into a structure from the Materials Project or the Crystallography Open Database, with its cell estimated from like compounds, by learned potentials and a fit to DFT's volumes"}, "values": {"magnetic_order": "antiferromagnetic", "kind_of_order_is_decided_in_this_method": true, "net_moment_μB_per_formula_unit": 0.0, "site_moments_μB": {"Am": [6.27, -6.27], "Ni": [0.07, -0.07], "P": [0.04, -0.04]}, "with_spin_orbit": {"sizes_of_spin_moments_μB": {"Am": 6.02}}, "without_it_on_the_same_k_points": {"sizes_of_spin_moments_μB": {"Am": 6.27}}, "list_of_orders": [{"order": "the ground state's order (spins opposed in none of the Am–Am pairs at 3.99 Å, all at 5.62 Å and none at 5.65 Å)", "energy_meV_per_magnetic_atom": -64}, {"order": "spins opposed in all of the Am–Am pairs at 3.99 Å, half at 5.62 Å and none at 5.65 Å", "energy_meV_per_magnetic_atom": -53}, {"order": "spins opposed in half of the Am–Am pairs at 3.99 Å, half at 5.62 Å and all at 5.65 Å", "energy_meV_per_magnetic_atom": -19.9}, {"order": "parallel spins", "energy_meV_per_magnetic_atom": 0}]}, "ground_state": {"method": "r²SCAN", "program": "dft", "energy_above_hull_meV_per_atom": 0}, "notes_on_the_results": {"notes": ["By their coarse meshes of k-points, the list's energies can be several meV off.", "Spins are parallel out to 3.99 Å, and opposed in all of the Am–Am pairs at 5.62 Å and in none at 5.65 Å. The spins form alternating (001) layers, 4.9 Å apart.", "This is the lowest state found from four collinear starts. The list's distances and energies, per Am, are from rougher runs with fewer k-points, on the structure relaxed from parallel spins. With the full k-points, and relaxed only where that promised a gain, this state lies 63 meV per Am below parallel spins. Relaxing this order promised next to no gain, so its structure is the one to which the parallel start relaxed."]}}